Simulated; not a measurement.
{"formula": "C12H13NO3", "space_group": "P2_1", "property": "electric field gradients and quadrupole couplings", "method": {"name": "r²SCAN+rVV10", "program": "dft", "known_error": "In our tests on 74 crystals, 83 quadrupole couplings of various elements lay typically 10% from the measured ones, and within 25% four times in five, though small ones can be far off."}, "notes": ["The gradients are for atoms at rest. Vzz is the tensor's principal value of largest size. A coupling is the size of eQVzz/h, for the isotope's tabulated quadrupole moment Q (Stone, IAEA, INDC(NDS)-0833, 2021). A site's number counts its element's sites in the structure's order.", "Our tests had no ²H, and no ¹⁴N in a molecule. Where water or a CH₃, NH₃ or NH₄ group turns, a measured coupling is an average, and can be far smaller.", "The remaining notes are on the crystal's structure and ground state.", "In a crystal of molecules, the gap in r²SCAN+rVV10 was typically 35 to 45% narrower than by G₀W₀ in our tests."], "caution": "Some of these results are doubtful; see the notes after them.", "values": {"sites": {"C1": {"Vzz_1e21_V_per_m2": 2.66, "asymmetry": 0.3}, "C2": {"Vzz_1e21_V_per_m2": -3.33, "asymmetry": 0.99}, "C3": {"Vzz_1e21_V_per_m2": 3.06, "asymmetry": 0.13}, "C4": {"Vzz_1e21_V_per_m2": 4.77, "asymmetry": 0.17}, "C5": {"Vzz_1e21_V_per_m2": 3.14, "asymmetry": 0.07}, "C6": {"Vzz_1e21_V_per_m2": 2.27, "asymmetry": 0.71}, "C7": {"Vzz_1e21_V_per_m2": 0.95, "asymmetry": 0.33}, "C8": {"Vzz_1e21_V_per_m2": 3.04, "asymmetry": 0.32}, "C9": {"Vzz_1e21_V_per_m2": 3.09, "asymmetry": 0.09}, "C10": {"Vzz_1e21_V_per_m2": 2.76, "asymmetry": 0.21}, "C11": {"Vzz_1e21_V_per_m2": 3.49, "asymmetry": 0.1}, "C12": {"Vzz_1e21_V_per_m2": 3.11, "asymmetry": 0.08}, "H1": {"Vzz_1e21_V_per_m2": 2.85, "asymmetry": 0.06, "isotope": "2H", "quadrupole_coupling_size_MHz": 0.197, "highest_NQR_line_MHz": 0.151}, "H2": {"Vzz_1e21_V_per_m2": 2.88, "asymmetry": 0.05, "isotope": "2H", "quadrupole_coupling_size_MHz": 0.199, "highest_NQR_line_MHz": 0.152}, "H3": {"Vzz_1e21_V_per_m2": 2.76, "asymmetry": 0.06, "isotope": "2H", "quadrupole_coupling_size_MHz": 0.191, "highest_NQR_line_MHz": 0.146}, "H4": {"Vzz_1e21_V_per_m2": 2.52, "asymmetry": 0.05, "isotope": "2H", "quadrupole_coupling_size_MHz": 0.174, "highest_NQR_line_MHz": 0.133}, "H5": {"Vzz_1e21_V_per_m2": 2.8, "asymmetry": 0.03, "isotope": "2H", "quadrupole_coupling_size_MHz": 0.194, "highest_NQR_line_MHz": 0.147}, "H6": {"Vzz_1e21_V_per_m2": 2.9, "asymmetry": 0.06, "isotope": "2H", "quadrupole_coupling_size_MHz": 0.2, "highest_NQR_line_MHz": 0.153}, "H7": {"Vzz_1e21_V_per_m2": 2.75, "asymmetry": 0.07, "isotope": "2H", "quadrupole_coupling_size_MHz": 0.19, "highest_NQR_line_MHz": 0.146}, "H8": {"Vzz_1e21_V_per_m2": 2.86, "asymmetry": 0.04, "isotope": "2H", "quadrupole_coupling_size_MHz": 0.198, "highest_NQR_line_MHz": 0.15}, "H9": {"Vzz_1e21_V_per_m2": 2.71, "asymmetry": 0.08, "isotope": "2H", "quadrupole_coupling_size_MHz": 0.187, "highest_NQR_line_MHz": 0.144}, "H10": {"Vzz_1e21_V_per_m2": 2.88, "asymmetry": 0.07, "isotope": "2H", "quadrupole_coupling_size_MHz": 0.199, "highest_NQR_line_MHz": 0.153}, "H11": {"Vzz_1e21_V_per_m2": 2.59, "asymmetry": 0.06, "isotope": "2H", "quadrupole_coupling_size_MHz": 0.179, "highest_NQR_line_MHz": 0.137}, "H12": {"Vzz_1e21_V_per_m2": 2.86, "asymmetry": 0.06, "isotope": "2H", "quadrupole_coupling_size_MHz": 0.198, "highest_NQR_line_MHz": 0.151}, "H13": {"Vzz_1e21_V_per_m2": 2.66, "asymmetry": 0.09, "isotope": "2H", "quadrupole_coupling_size_MHz": 0.184, "highest_NQR_line_MHz": 0.142}, "O1": {"Vzz_1e21_V_per_m2": -15.0, "asymmetry": 0.24, "isotope": "17O", "quadrupole_coupling_size_MHz": 9.26, "highest_NQR_line_MHz": 2.75}, "O2": {"Vzz_1e21_V_per_m2": 15.3, "asymmetry": 0.4, "isotope": "17O", "quadrupole_coupling_size_MHz": 9.45, "highest_NQR_line_MHz": 2.75}, "O3": {"Vzz_1e21_V_per_m2": -15.4, "asymmetry": 0.06, "isotope": "17O", "quadrupole_coupling_size_MHz": 9.51, "highest_NQR_line_MHz": 2.85}, "N": {"Vzz_1e21_V_per_m2": -7.87, "asymmetry": 0.12, "Vzz_axis": "at 88° to its shortest bond (to C)", "isotope": "14N", "quadrupole_coupling_size_MHz": 3.89, "highest_NQR_line_MHz": 3.03}}}, "structure": {"cell": {"a": 7.295, "b": 6.388, "c": 11.036, "beta": 93.79}, "sites": [["C", "2a", 0.0613, 0, 0.4741], ["C", "2a", 0.0836, 0.5179, 0.6332], ["C", "2a", 0.1145, 0.0362, 0.0303], ["C", "2a", 0.1588, 0.1446, 0.2511], ["C", "2a", 0.1624, 0.0543, 0.9108], ["C", "2a", 0.1976, 0.1651, 0.1199], ["C", "2a", 0.2718, 0.7671, 0.2658], ["C", "2a", 0.2838, 0.9869, 0.319], ["C", "2a", 0.2906, 0.2029, 0.88], ["C", "2a", 0.3283, 0.3115, 0.0888], ["C", "2a", 0.3781, 0.9622, 0.544], ["C", "2a", 0.3738, 0.3318, 0.9691], ["H", "2a", 0.0122, 0.923, 0.0538], ["H", "2a", 0.0994, 0.9529, 0.8412], ["H", "2a", 0.1304, 0.7108, 0.259], ["H", "2a", 0.173, 0.2962, 0.2971], ["H", "2a", 0.3251, 0.7639, 0.176], ["H", "2a", 0.3228, 0.2215, 0.7862], ["H", "2a", 0.3747, 0.0974, 0.6042], ["H", "2a", 0.3512, 0.6598, 0.3252], ["H", "2a", 0.3526, 0.8216, 0.5965], ["H", "2a", 0.3945, 0.411, 0.1583], ["H", "2a", 0.4245, 0.0456, 0.3176], ["H", "2a", 0.4725, 0.4498, 0.9461], ["H", "2a", 0.5113, 0.952, 0.5054], ["O", "2a", -0.0112, 0.4929, 0.4218], ["O", "2a", 0.0318, 0.5798, 0.7411], ["O", "2a", 0.2423, 0.475, 0.62], ["N", "2a", 0.2365, 0.9886, 0.446]], "relaxed_in": "r²SCAN+rVV10", "starting_structure": "a measured one from the Crystallography Open Database"}, "ground_state": {"method": "r²SCAN+rVV10", "program": "dft", "energy_above_hull_meV_per_atom": 186, "magnetic_order": "none"}, "notes_on_the_results": {"notes": ["Among the atoms of N, Vzz lies along 2 different directions.", "By Löwdin's projections, N's p orbital along the axis of Vzz holds 1.54 electrons, and the two across it 1.18 each on average. These counts move charge from anions to cations, so they compare only between sites with like neighbours, and to about 0.03 electron. In our tests such counts followed large changes of a gradient, but not always those of about 10%.", "Where the asymmetry is near 1, Vzz's sign and axis say little.", "The remaining notes are on the crystal's structure and ground state.", "Its volume ends 7% smaller than in the measured structure from which it began. The calculation leaves out thermal and zero-point expansion."]}, "run_times": {"this_property": ["r²SCAN+rVV10 single point with electric field gradients (58 atoms, 80 k-points): 23 s on 16 vCPUs (AMD EPYC).", "r²SCAN+rVV10 single point (58 atoms, 80 k-points): 31 s on 16 vCPUs (AMD EPYC).", "Together these used 14 vCPU-minutes."]}}